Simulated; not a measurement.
{"formula": "MgMnZn6", "space_group": "Pmm2", "property": "relaxed structure and formation energy", "method": {"name": "r²SCAN", "program": "dft", "known_error": "On magnetic metals in our tests, it missed measured formation enthalpies by 0.08 eV per atom and volumes by 2% on average. Its competing phases and elements may have used any of our builds. Put on one zero, their energies agreed within 0.13 meV per atom in nine of ten, but about one magnetic run in fifty ended in another state."}, "notes": ["A learned potential took the relaxation's first steps, and DFT finished it. No distortion of lower symmetry was looked for, except any that an order of spins or orbitals brings, so the crystal may be unstable against one.", "The hull is built from a list of measured and predicted phases of these elements, in the same method. Most of those were relaxed by a learned potential and then loosely by DFT, which in a few left the potential's cell as it was.", "In our tests the cohesive energies of 22 transition metals missed by 0.4 eV per atom on average, and a compound carries its elements' errors in proportion.", "The states at the Fermi level are averaged over about 0.1 eV.", "A label such as Zn1 counts that element's sites, in the structure's order.", "The formation energy is relative to hcp Mg, antiferromagnetic δ-Mn (lower in r²SCAN than its usual form) and hcp Zn.", "Our list of phases has no other structure of this formula, so none was compared.", "r²SCAN can give a metal moments that are too large, or that the real one lacks, and can choose the wrong order."], "caution": "Some of these results are doubtful; see the notes after them.", "structure": {"cell": {"a": 4.3, "b": 5.579, "c": 4.948}, "sites": [["Mg", "1a", 0, 0, 0], ["Mn", "1d", 0.5, 0.5, 0.2863], ["Zn", "1b", 0, 0.5, 0.9632], ["Zn", "1c", 0.5, 0, 0.3624], ["Zn", "2g", 0, 0.2589, 0.4839], ["Zn", "2h", 0.5, 0.2632, 0.804]], "relaxed_in": "r²SCAN", "before_relaxation": {"source": "a calculated one from the Alexandria database", "space_group": "Amm2", "cell": {"a": 4.115, "b": 8.357, "c": 7.091}, "sites": [["Mg", "2a", 0, 0, 0], ["Mn", "2b", 0.5, 0, 0.2901], ["Zn", "2a", 0, 0, 0.5376], ["Zn", "2b", 0.5, 0, 0.7473], ["Zn", "4d", 0, 0.2236, 0.2742], ["Zn", "4e", 0.5, 0.2394, 0.0221]]}}, "values": {"formation_energy_eV_per_atom": -0.062, "energy_above_hull_meV_per_atom": 52, "cohesive_energy_eV_per_atom": 1.78, "band_gap_eV": 0.0, "states_at_fermi_level_per_eV_per_atom": 0.28, "unenhanced_sommerfeld_coefficient_mJ_per_K2_per_mol_of_atoms": 0.65, "density_g_per_cm3": 6.6, "volume_Å3_per_atom": 14.84, "magnetic_order": "ferromagnetic", "kind_of_order_is_decided_in_this_method": false, "net_moment_μB_per_formula_unit": 3.79, "dimensions_of_bonding": 3, "is_polar": true, "nearest_neighbours_Å": {"Zn–Zn": 2.63, "Mn–Zn": 2.68, "Mg–Zn": 2.78}, "neighbours": {"Mg": "12 Zn (4 at 2.78, 6 at 2.80 and 2 at 2.93 Å) [anticuboctahedron]", "Mn": "12 Zn at 2.68 to 2.88 Å [anticuboctahedron]", "Zn1": "8 Zn (4 at 2.64, 2 at 2.73 and 2 at 2.91 Å), 2 Mn at 2.68 Å and 2 Mg at 2.80 Å [anticuboctahedron]", "Zn2": "8 Zn (2 at 2.63, 4 at 2.66 and 2 at 3.13 Å), 2 Mg at 2.80 Å and 2 Mn at 2.81 Å [anticuboctahedron]", "Zn3": "8 Zn at 2.66 to 2.91 Å, 2 Mn at 2.72 Å and 2 Mg at 2.80 and 2.93 Å [anticuboctahedron]", "Zn4": "8 Zn at 2.63 to 3.13 Å, 2 Mn at 2.73 and 2.88 Å and 2 Mg at 2.78 Å [anticuboctahedron]"}, "shortest_distances_of_other_pairs_Å": {"Mg–Mn": 3.8}, "lowest_mixture_of_other_formulas": [{"formula": "MnZn3", "space_group": "Pm-3m", "share_of_atoms": 0.5, "formation_energy_eV_per_atom": -0.101, "structure_is_from": "the Materials Project"}, {"formula": "MgZn2", "space_group": "P6_3/mmc", "share_of_atoms": 0.268, "formation_energy_eV_per_atom": -0.165, "structure_is_from": "the Materials Project"}, {"formula": "Mg2Zn11", "space_group": "Pm-3", "share_of_atoms": 0.232, "formation_energy_eV_per_atom": -0.084, "structure_is_from": "the Materials Project"}], "energy_above_that_mixture_meV_per_atom": 52}, "notes_on_the_results": {"notes": ["The crystal's relaxation began in space group Amm2 with 8 atoms in the primitive cell, and didn't keep that symmetry.", "The magnetic order is undecided, since an order that lay near or below parallel spins in rougher runs has no final run on this structure."]}, "run_times": {"relaxation_and_ground_state": ["The learned potential PET-OMat, first guess at the structure, which DFT may not use (8 atoms): 8 s on 4 vCPUs (AMD EPYC).", "r²SCAN single point, 8 runs (8 atoms, spin-polarised): from 12 s (90 k-points) to 23 s (384 k-points, light settings) on 4 vCPUs (AMD EPYC), summing to 2.7 min.", "r²SCAN single point, 23 runs (spin-polarised): from 11 s (16 atoms, 192 k-points, light settings) to 63 s (32 atoms, 256 k-points) on 16 vCPUs, summing to 7.5 min.", "r²SCAN relaxation, 20 runs (spin-polarised): from 14 s (16 atoms, 168 k-points, 5 steps) to 4.7 min (16 atoms, 180 k-points, 13 steps) on 16 vCPUs, summing to 19 min.", "r²SCAN single point with band energies (8 atoms, 756 k-points, bands at 497 k-points, spin-polarised): 47 s on 16 vCPUs (Intel Xeon).", "Together these used 7.5 vCPU-hours."]}}